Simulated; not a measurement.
{"formula": "BaCuF4", "space_group": "Cmc2_1", "property": "piezoelectric response", "method": {"name": "r²SCAN, from the Berry phases and stresses of strained cells, the Born charges and the vibrations at Γ, at 0 K, with those charges from Berry phases, and with the electronic permittivity in HSE06, in its magnetic order and averaged over that order's domains", "program": "dft", "known_error": "In our tests of r²SCAN on three crystals like wurtzite, d₃₃ was 2 to 20% from the measured one, and a soft crystal's coefficients, or those whose electrons' and atoms' parts largely cancel, can be much further off; none of those tests was on a magnet."}, "notes": ["Perturbation theory here doesn't take r²SCAN with spin, so the electronic permittivity, on which k² and g rest in part, is HSE06's. In our tests HSE06's electronic permittivity was 5% below the measured one in MnO, and 7 to 25% below PBEsol+U's in four oxides.", "The coefficients are the independent ones of one structural domain, in Voigt's notation, with x along a and y in the plane of a and b. e is for a held strain, and d for a free crystal.", "The remaining notes are on the crystal's structure and ground state.", "r²SCAN can choose the wrong magnetic order, or give one to a crystal that really has none."], "caution": "The crystal's structure or ground state is in some doubt; see the notes after the results.", "structure": {"cell": {"a": 4.536, "b": 13.861, "c": 5.481}, "sites": [["Ba", "4a", 0, 0.1339, 0], ["Cu", "4a", 0, 0.4057, 0.0227], ["F", "4a", 0, 0.0717, 0.5181], ["F", "4a", 0, 0.3009, 0.2407], ["F", "4a", 0, 0.3238, 0.7494], ["F", "4a", 0, 0.4817, 0.3193]], "relaxed_in": "r²SCAN", "starting_structure": "a measured one from the Crystallography Open Database"}, "values": {"largest_longitudinal_e_C_per_m2": 0.59, "largest_longitudinal_d_pC_per_N": 8.3, "largest_shear_d_pC_per_N": 22.8, "size_of_hydrostatic_d_pC_per_N": 2.9, "largest_longitudinal_g_mV_m_per_N": 84.0, "largest_thickness_coupling_k2_percent": 3.4, "largest_shear_thickness_coupling_k2_percent": 8.8, "largest_clamped_film_e31f_C_per_m2": 0.67, "largest_harvesting_figure_GPa": 4.8, "e_C_per_m2": {"e15": 0.03, "e24": 0.39, "e31": -0.07, "e32": -0.02, "e33": -0.59}, "d_pC_per_N": {"d15": 1.0, "d24": 22.8, "d31": 2.4, "d32": 1.7, "d33": -6.9}, "elastic_constants_GPa": {"C11": 103, "C12": 31.6, "C13": 53.6, "C22": 98.7, "C23": 37.2, "C33": 112, "C44": 17.1, "C55": 33.7, "C66": 21.7}}, "ground_state": {"method": "r²SCAN", "program": "dft", "energy_above_hull_meV_per_atom": 0, "magnetic_order": "antiferromagnetic"}, "notes_on_the_results": {"notes": ["The longitudinal e is largest in size along c, at −0.59 C/m². Of that, −0.04 comes from the electrons with the atoms held, and −0.55 from the atoms' shifts, to which the vibration at 149 cm⁻¹ (85% F and 13% Cu, by kinetic energy) gives −0.29.", "A plate's most nearly longitudinal thickness vibration has a coupling k² of up to 3.4%, with the plate's normal along c. Along it, the static permittivity with the cell held is 10.0, and the stiffness against stretching is 112 GPa. A shear thickness vibration's k² is up to 8.8%, with the normal along b. Its motion is along (x, y, z) = (0.00, 0.00, 1.00), with an e of 0.39 C/m² in size and a stiffness at zero field of 17.1 GPa. The static permittivity along that normal is 10.5.", "In a film that its substrate holds in the plane, the transverse coefficient e₃₁,f, which is the charge on its faces for a stretch in the plane, is up to 0.67 C/m² in size, with the film's normal along (x, y, z) = (0.00, 0.90, 0.43). With that normal, e₃₁,f is −0.67 C/m² for a stretch along (x, y, z) = (0.00, −0.43, 0.90), against −0.17 for one across that. Of the −0.67, +0.01 comes from the electrons with the atoms held, and −0.68 from the atoms' shifts, to which the vibration at 68 cm⁻¹ (70% Ba, 20% F and 11% Cu, by kinetic energy) gives −0.61. The harvesting figure e₃₁,f²/ε is up to 4.8 GPa, with the normal along (x, y, z) = (0.00, 0.89, 0.45), where the film's relative permittivity is 10.5.", "In size, the largest longitudinal d is 8.3 pC/N, along (x, y, z) = (0.00, 0.86, 0.51). The largest voltage coefficient g of a plate with electrodes on its faces, which is d over the free crystal's permittivity, both along its normal, is 84.0 mV m/N, along (x, y, z) = (0.00, 0.85, 0.52). The largest shear coefficient of any cut is 22.8 pC/N in size, with the field along b, and the shear in a plane that contains the field. The hydrostatic coefficient, which is the polarisation that an equal pressure on all sides gives, is 2.9 pC/N in size. For a field along the polar axis, in whichever sense gives the larger result, the least of the three principal strain coefficients is −2.4 pC/N.", "For comparison, the crystal was relaxed again and calculated wholly in PBEsol, with a U of 7 eV on Cu. Its volume there is 0.7% smaller. That gives a largest longitudinal e of 0.99 C/m² and d of 18.1 pC/N. That relaxation, and any run in PBEsol with phonons or Berry phases, count in this record's times, but not in its values.", "The remaining notes are on the crystal's structure and ground state.", "Learned potentials relaxed some other structures of this formula and put them higher, and DFT didn't calculate them, so one may still be lower.", "Without a U, the gap in r²SCAN of a compound with moments on an open d shell can be several times too narrow."]}, "run_times": {"this_property": ["r²SCAN finite-difference Γ-point phonons with their ground state (24 atoms, 72 k-points, spin-polarised): 70 min on 16 vCPUs (AMD EPYC).", "r²SCAN single point with Berry-phase polarisation, 46 runs (24 atoms, spin-polarised): from 2.1 min (120 k-points) to 4.9 min (140 k-points) on 16 vCPUs (AMD EPYC), summing to 2.8 h.", "HSE06 single point (24 atoms, 24 k-points, spin-polarised): 72 s on 16 vCPUs (AMD EPYC).", "HSE06 DFPT permittivity and Born charges with their ground state (24 atoms, 24 k-points, spin-polarised): 44 min on 32 vCPUs (AMD EPYC).", "PBEsol+U single point, 4 runs (24 atoms, spin-polarised): from 12 s (18 k-points, light settings) to 21 s (36 k-points) on 4 vCPUs, summing to 67 s.", "PBEsol+U single point (24 atoms, 120 k-points, spin-polarised): 20 s on 16 vCPUs (AMD EPYC).", "PBEsol+U search for the lowest filling of the orbitals, 2 runs (24 atoms, 8 k-points, spin-polarised, light settings): 11 to 38 s each on 4 vCPUs.", "PBEsol+U relaxation (24 atoms, 36 k-points, spin-polarised, 6 steps): 21 s on 16 vCPUs (AMD EPYC).", "PBEsol+U single point with band energies, 3 runs (24 atoms, 120 k-points, spin-polarised): from 31 s (bands at 15 k-points) to 57 s (bands at 67 k-points) on 16 vCPUs (AMD EPYC), summing to 2.4 min.", "PBEsol+U DFPT Γ-point phonons, permittivity and Born charges with their ground state (24 atoms, 50 k-points, 72-point k-mesh for the field's response in a reduced basis, spin-polarised): 63 min on 16 vCPUs (AMD EPYC).", "PBEsol+U single point with Berry-phase polarisation, 9 runs (24 atoms, 60 k-points, spin-polarised): 62 s to 2.0 min each on 16 vCPUs (AMD EPYC), summing to 12 min.", "Together these used 108 vCPU-hours."]}}